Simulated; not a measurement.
{"formula": "CuRhS2", "space_group": "R3m", "property": "band gap", "method": {"name": "HSE06, without phonons or spin–orbit coupling, but for the values that name the coupling", "program": "dft", "known_error": "In our tests on 13 compounds of Ru, Rh or Os without moments, to which it gave under 2.3 eV, HSE06's gap was always wider than the measured one, by 0.35 eV on average."}, "notes": ["HSE06's band edges were sought on its k-mesh, at points where the ground state's bands lie at or near their edges, and where its own levels pointed to a narrower gap. So a place that symmetry doesn't fix is usually taken from those bands, and is only rough.", "Coordinates of k are in the reciprocal axes of the conventional cell."], "values": {"band_gap_eV": 1.04, "gap_type": "indirect", "valence_top_at": "near k = (0, 0.12, 1)", "conduction_bottom_at": "near k = (0.29, 0.29, 0)", "least_direct_gap_eV": 1.64, "least_direct_gap_at": "near k = (0.25, 0, 0.94)", "band_gap_with_spin_orbit_eV": 0.99}, "structure": {"cell": {"a": 3.52, "c": 18.076}, "sites": [["Cu", "3a", 0, 0, 0], ["Rh", "3a", 0, 0, 0.1491], ["S", "3a", 0, 0, 0.4037], ["S", "3a", 0, 0, 0.8801]], "relaxed_in": "r²SCAN", "starting_structure": "a calculated one from the Alexandria database"}, "ground_state": {"method": "r²SCAN", "program": "dft", "energy_above_hull_meV_per_atom": 43, "band_gap_eV": 0.17, "magnetic_order": "none"}, "notes_on_the_results": {"notes": ["The gap with spin–orbit coupling is HSE06's, less the 0.05 eV that the coupling takes from the gap in r²SCAN on this structure."]}, "run_times": {"this_property": ["HSE06 single point with band energies (4 atoms, 256 k-points, bands at 6 k-points): 18 s on 16 vCPUs (Intel Xeon).", "r²SCAN+SOC single point with band energies (4 atoms, 256 k-points, with a search for the band edges over many further k-points): 20 s on 4 vCPUs (Intel Xeon).", "Together these used 6.1 vCPU-minutes.", "Of these, the runs added for a study of the band edges with spin–orbit coupling (methods run: r²SCAN+SOC) used 80 vCPU-seconds.", "A calculation may also rest on runs that weren't added for it."]}}